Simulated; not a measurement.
{"formula": "LaIr2B2C", "space_group": "I4/mmm", "property": "surface energy and work function", "of": {"face": "(1 1 0)", "terminations": ["2 Ir, with LaB2C at 1.37 Å beneath it as cut", "LaB2C, with 2 Ir at 1.37 Å beneath it as cut"]}, "method": {"name": "r²SCAN on a slab", "program": "dft", "known_error": "In our r²SCAN tests, work functions were 0.2 eV too low on average and up to 0.7 (37 faces of 16 crystals), and five elements' mean surface energies within 21% of measurement; compounds' are untested."}, "notes": ["The surface stress is rough: in our test on one face of a metal, it went from 0.8 to 1.9 N/m with the mesh and the thickness.", "The slab's two sides differ, so its energy and stress are their means, and any pair of numbers is in the order of the terminations.", "The slab is bare and stoichiometric. A learned potential (PET-OMat) chose its cut and starting positions, from which r²SCAN relaxed it, with its middle held. A reconstruction may have been missed, and no other thickness was tried.", "The values leave out spin–orbit coupling."], "values": {"mean_surface_energy_J_per_m2": 1.71, "work_function_eV": [4.18, 3.06], "mean_tensile_surface_stress_averaged_over_directions_N_per_m": 1.3, "outer_atoms_move_out_from_slab_middle_A": [{"Ir": -0.18}, {"La": -0.07, "B": -0.29, "C": 0.04}]}, "structure": {"cell": {"a": 3.875, "c": 10.494}, "sites": [["La", "2a", 0, 0, 0], ["Ir", "4d", 0, 0.5, 0.25], ["B", "4e", 0, 0, 0.3555], ["C", "2b", 0, 0, 0.5]], "relaxed_in": "r²SCAN", "starting_structure": "a calculated one from the Materials Project", "slab": {"atoms": 30, "thickness_A": 13.7, "surface_cell": {"a": 5.48, "b": 5.92, "gamma": 117.6}}}, "ground_state": {"method": "r²SCAN", "program": "dft", "energy_above_hull_meV_per_atom": 68, "magnetic_order": "none"}, "notes_on_the_results": {"notes": ["The cut breaks 13.9 Ir–B (2.23 Å), 13.9 La–Ir (3.26 Å), 7.0 Ir–Ir (2.74 Å), 7.0 La–C (2.74 Å) and 7.0 La–La (3.87 Å) bonds per nm², besides 13.9 La–B (3.13 Å) contacts, for the two new faces together.", "Another cut of this face gives 1.65 J/m²."]}, "run_times": {"this_property": ["The learned potential PET-OMat, first guess at the structure, which DFT may not use (6 atoms): 9 s on 4 vCPUs (AMD EPYC).", "The learned potential PET-OMat, screening and relaxations of candidate slabs, 3 runs (at most 112 atoms): from 36 s (1 face) to 3.3 min (12 faces) on 16 vCPUs, summing to 5.0 min.", "r²SCAN relaxation in a fixed cell, 4 runs (cell with vacuum, 5 steps): from 16 s (18 atoms, 100 k-points) to 83 s (60 atoms, 28 k-points) on 16 vCPUs (AMD EPYC), summing to 2.7 min.", "r²SCAN single point, 5 runs: from 16 s (18 atoms, 196 k-points, cell with vacuum) to 83 s (60 atoms, 60 k-points, cell with vacuum) on 16 vCPUs (AMD EPYC), summing to 3.2 min.", "r²SCAN single point, 3 runs (6 atoms): from 34 s (2,400 k-points) to 61 s (2,700 k-points) on 4 vCPUs (AMD EPYC), summing to 2.2 min.", "Together these used 3.1 vCPU-hours.", "These runs were for 4 cuts of its faces together."]}}